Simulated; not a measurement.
{"formula": "C18H4Cl4N4S4", "space_group": "P-1", "property": "Bader charges", "method": {"name": "r²SCAN+rVV10, with Bader's analysis of the density", "program": "our DFT code", "known_error": "In our tests on over 100 crystals, our DFT code's and VASP's mean charges of an element differed by 0.01 e in the median, and by about 0.3 e at most, in perchlorates, where our DFT code's match a calculation with all the electrons."}, "notes": ["Sites are numbered by element in the order of the structure's list, and are given only where an element's atoms differ by 0.05 e or more.", "A Bader charge is not an oxidation state: in a salt it's usually smaller, and in an alloy it also counts how the atoms share the space.", "Our own script averages the atoms' charges, and gives any maximum of the density on a bond between two like atoms of a non-metal or metalloid to those atoms."], "caution": "The crystal's structure or ground state is in some doubt; see the notes after the results.", "structure": {"cell": {"a": 6.064, "b": 7.554, "c": 10.287, "alpha": 87.89, "beta": 78.63, "gamma": 78.41}, "sites": [["C", "2i", 0.0013, 0.0335, 0.0599], ["C", "2i", 0.1089, 0.6054, 0.2886], ["C", "2i", 0.1116, 0.7103, 0.506], ["C", "2i", 0.1145, 0.8101, 0.7106], ["C", "2i", 0.1227, 0.3061, 0.6999], ["C", "2i", 0.1209, 0.198, 0.4833], ["C", "2i", 0.121, 0.0997, 0.2779], ["C", "2i", 0.224, 0.6117, 0.3906], ["C", "2i", 0.2359, 0.208, 0.5878], ["H", "2i", 0.4001, 0.5405, 0.3834], ["H", "2i", 0.4129, 0.1386, 0.5795], ["N", "2i", 0.2279, 0.7167, 0.6061], ["N", "2i", 0.2357, 0.1023, 0.372], ["S", "2i", 0.2412, 0.8317, 0.8455], ["S", "2i", 0.2485, 0.9901, 0.128], ["Cl", "2i", 0.2491, 0.4907, 0.1446], ["Cl", "2i", 0.2677, 0.3238, 0.8252]], "relaxed_in": "r²SCAN+rVV10", "starting_structure": "a measured one from the Crystallography Open Database"}, "values": {"mean_charges_e": {"C": 0.23, "H": 0.13, "N": -1.26, "S": 0.31, "Cl": -0.21}, "charges_of_unlike_sites_e": {"C1": -0.29, "C2": 0.08, "C3": 0.51, "C4": 0.55, "C5": 0.08, "C6": 0.5, "C7": 0.56, "C8": 0.04, "C9": 0.03}, "mean_basin_volumes_Å3": {"C": 8.8, "H": 5.9, "N": 16.0, "S": 23.6, "Cl": 27.9}}, "ground_state": {"method": "r²SCAN+rVV10", "program": "our DFT code", "energy_above_hull_meV_per_atom": 263, "magnetic_order": "none"}, "notes_on_the_results": {"notes": ["The remaining notes are on the crystal's structure and ground state.", "In our tests on crystals of molecules, so narrow a gap in r²SCAN+rVV10 was typically 25 to 40% narrower than HSE06's, which may itself be too narrow."]}, "run_times": {"this_property": ["Our DFT code, r²SCAN+rVV10 single point with Bader charges (34 atoms, 90 k-points): 34 s on 16 vCPUs (AMD EPYC)."]}}